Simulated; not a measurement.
{"series": "Ions by the loss of X from GeHX3, in the gas", "what_changes": "the ligand X", "about": "These values are gathered from the members' own records, and the series may have further members that aren't given here. A pair of members is compared in the methods that have both. The methods disagree on it if two put it in opposite orders, each by more than any stated margin, and it's otherwise too close to tell if one is within that margin. Signs are counted likewise. A percentage is null where the mean size is within the margin. Agreement between methods doesn't show that they're right.", "quantities": [{"quantity": "the threshold at 0 K of dissociative attachment, with the electron on what is lost, in eV", "methods_and_checks": ["A threshold is the least energy that an electron has to bring for the parts at rest, with no barrier or resonance calculated, and a negative one means that the step gives out energy. Single points in PySCF, in a triple-zeta basis with diffuse functions (quadruple zeta for CCSD(T)), on ωB97X-D3(BJ) structures, with a shared spin–orbit shift and, unless the value is vertical, zero-point energy. A member may never have been made. Each ion has the lowest form that any start reached. Other isomers weren't searched for, and may lie lower. Thresholds of attachment aren't checked against measurements."], "members": [{"member": "e⁻ + GeHMe3 → GeHMe2 + CH3⁻ (X = Me)", "ωB97M-V": 3.34, "PBE0-D3(BJ)": 3.38, "r²SCAN-D4": 3.27, "B2GP-PLYP-D3(BJ)": 3.41, "CCSD(T)": 3.38}, {"member": "e⁻ + GeHEt3 → GeHEt2 + C2H5⁻ (X = Et)", "ωB97M-V": 3.47, "PBE0-D3(BJ)": 3.5, "r²SCAN-D4": 3.37, "B2GP-PLYP-D3(BJ)": 3.55, "CCSD(T)": 3.52}, {"member": "e⁻ + GeHF3 → GeHF2 + F⁻ (X = F)", "ωB97M-V": 2.07, "PBE0-D3(BJ)": 2.06, "r²SCAN-D4": 2.08, "B2GP-PLYP-D3(BJ)": 2.12, "CCSD(T)": 2.25}, {"member": "e⁻ + GeHBr3 → GeHBr2 + Br⁻ (X = Br)", "ωB97M-V": -0.04, "PBE0-D3(BJ)": -0.01, "r²SCAN-D4": -0.1, "B2GP-PLYP-D3(BJ)": 0.05, "CCSD(T)": 0.03}, {"member": "e⁻ + GeHI3 → GeHI2 + I⁻ (X = I)", "ωB97M-V": -0.49, "PBE0-D3(BJ)": -0.44, "r²SCAN-D4": -0.57, "B2GP-PLYP-D3(BJ)": -0.35, "CCSD(T)": -0.44}, {"member": "e⁻ + GeH(NH2)3 → GeH(NH2)2 + NH2⁻ (X = NH2, amido)", "ωB97M-V": 3.03, "PBE0-D3(BJ)": 3.02, "r²SCAN-D4": 2.89, "B2GP-PLYP-D3(BJ)": 3.06, "CCSD(T)": 3.07}, {"member": "e⁻ + GeH(OH)3 → GeH(OH)2 + OH⁻ (X = OH, hydroxo)", "ωB97M-V": 2.76, "PBE0-D3(BJ)": 2.76, "r²SCAN-D4": 2.68, "B2GP-PLYP-D3(BJ)": 2.78, "CCSD(T)": 2.84}, {"member": "e⁻ + GeH(OMe)3 → GeH(OMe)2 + OCH3⁻ (X = OMe, methoxo)", "ωB97M-V": 2.36, "PBE0-D3(BJ)": 2.27, "r²SCAN-D4": 2.18, "B2GP-PLYP-D3(BJ)": 2.43, "CCSD(T)": 2.52}], "agreement": {"margin": 0.05, "all methods": {"on_each_member's_sign": {"agree": 7, "disagree": 0, "too_close_to_tell": 1}, "on_each_pair's_order": {"agree": 28, "disagree": 0}}, "PBE0-D3(BJ) against ωB97M-V": {"on_each_member's_sign": {"agree": 7, "disagree": 0, "too_close_to_tell": 1}, "on_each_pair's_order": {"agree": 28, "disagree": 0}, "mean_difference": 0.005, "mean_absolute_difference_as_percent_of_the_mean_size": 1.5, "mean_absolute_difference_in_changes_between_members_as_percent_of_their_mean_size": 2.9}, "r²SCAN-D4 against ωB97M-V": {"on_each_member's_sign": {"agree": 7, "disagree": 0, "too_close_to_tell": 1}, "on_each_pair's_order": {"agree": 28, "disagree": 0}, "mean_difference": -0.0875, "mean_absolute_difference_as_percent_of_the_mean_size": 4.1, "mean_absolute_difference_in_changes_between_members_as_percent_of_their_mean_size": 3.8}, "B2GP-PLYP-D3(BJ) against ωB97M-V": {"on_each_member's_sign": {"agree": 7, "disagree": 0, "too_close_to_tell": 1}, "on_each_pair's_order": {"agree": 28, "disagree": 0}, "mean_difference": 0.0688, "mean_absolute_difference_as_percent_of_the_mean_size": 3.1, "mean_absolute_difference_in_changes_between_members_as_percent_of_their_mean_size": 2.6}, "CCSD(T) against ωB97M-V": {"on_each_member's_sign": {"agree": 7, "disagree": 0, "too_close_to_tell": 1}, "on_each_pair's_order": {"agree": 28, "disagree": 0}, "mean_difference": 0.0838, "mean_absolute_difference_as_percent_of_the_mean_size": 3.8, "mean_absolute_difference_in_changes_between_members_as_percent_of_their_mean_size": 3.5}}}, {"quantity": "the threshold at 0 K of dissociative ionisation, in eV", "methods_and_checks": ["A threshold is the least energy that an electron has to bring for the parts at rest, with no barrier or resonance calculated, and a negative one means that the step gives out energy. Single points in PySCF, in a triple-zeta basis with diffuse functions (quadruple zeta for CCSD(T)), on ωB97X-D3(BJ) structures, with a shared spin–orbit shift and, unless the value is vertical, zero-point energy. A member may never have been made. Each ion has the lowest form that any start reached. Other isomers weren't searched for, and may lie lower. The check that follows covers only the members that are marked as within it. On 16 measured thresholds of dissociative ionisation (of halomethanes, three hydrides and three carbonyls), ωB97M-V is off by a mean of 0.25 eV (2.1%), which passes the limit of 3% that was set beforehand, as do its trends."], "members": [{"member": "e⁻ + GeHMe3 → GeHMe2⁺ + CH3 + 2 e⁻ (X = Me)", "ωB97M-V": 10.08, "PBE0-D3(BJ)": 10.05, "r²SCAN-D4": 9.98, "B2GP-PLYP-D3(BJ)": 10.06, "CCSD(T)": 10.21}, {"member": "e⁻ + GeHEt3 → GeHEt2⁺ + C2H5 + 2 e⁻ (X = Et)", "ωB97M-V": 9.73, "PBE0-D3(BJ)": 9.64, "r²SCAN-D4": 9.57, "B2GP-PLYP-D3(BJ)": 9.73, "CCSD(T)": 9.9}, {"member": "e⁻ + GeHF3 → GeHF2⁺ + F + 2 e⁻ (X = F)", "ωB97M-V": 14.37, "PBE0-D3(BJ)": 14.31, "r²SCAN-D4": 14.46, "B2GP-PLYP-D3(BJ)": 14.42, "CCSD(T)": 14.51}, {"member": "e⁻ + GeHBr3 → GeHBr2⁺ + Br + 2 e⁻ (X = Br)", "ωB97M-V": 11.13, "PBE0-D3(BJ)": 11.22, "r²SCAN-D4": 11.26, "B2GP-PLYP-D3(BJ)": 11.17, "CCSD(T)": 11.19}, {"member": "e⁻ + GeHI3 → GeHI2⁺ + I + 2 e⁻ (X = I)", "ωB97M-V": 10.06, "PBE0-D3(BJ)": 10.15, "r²SCAN-D4": 10.11, "B2GP-PLYP-D3(BJ)": 10.08, "CCSD(T)": 10.05}, {"member": "e⁻ + GeH(NH2)3 → GeH(NH2)2⁺ + NH2 + 2 e⁻ (X = NH2, amido)", "ωB97M-V": 9.94, "PBE0-D3(BJ)": 9.87, "r²SCAN-D4": 9.81, "B2GP-PLYP-D3(BJ)": 9.92, "CCSD(T)": 10.02}, {"member": "e⁻ + GeH(OH)3 → GeH(OH)2⁺ + OH + 2 e⁻ (X = OH, hydroxo)", "ωB97M-V": 11.9, "PBE0-D3(BJ)": 11.83, "r²SCAN-D4": 11.87, "B2GP-PLYP-D3(BJ)": 11.93, "CCSD(T)": 12.03}, {"member": "e⁻ + GeH(OMe)3 → GeH(OMe)2⁺ + OCH3 + 2 e⁻ (X = OMe, methoxo)", "ωB97M-V": 10.86, "PBE0-D3(BJ)": 10.73, "r²SCAN-D4": 10.71, "B2GP-PLYP-D3(BJ)": 10.88, "CCSD(T)": 11.02}], "agreement": {"margin": 0.05, "all methods": {"on_each_member's_sign": {"agree": 8, "disagree": 0}, "on_each_pair's_order": {"agree": 26, "disagree": 1, "too_close_to_tell": 1}}, "PBE0-D3(BJ) against ωB97M-V": {"on_each_member's_sign": {"agree": 8, "disagree": 0}, "on_each_pair's_order": {"agree": 27, "disagree": 0, "too_close_to_tell": 1}, "mean_difference": -0.0337, "mean_absolute_difference_as_percent_of_the_mean_size": 0.7, "mean_absolute_difference_in_changes_between_members_as_percent_of_their_mean_size": 5.6}, "r²SCAN-D4 against ωB97M-V": {"on_each_member's_sign": {"agree": 8, "disagree": 0}, "on_each_pair's_order": {"agree": 27, "disagree": 0, "too_close_to_tell": 1}, "mean_difference": -0.0375, "mean_absolute_difference_as_percent_of_the_mean_size": 1.0, "mean_absolute_difference_in_changes_between_members_as_percent_of_their_mean_size": 8.3}, "B2GP-PLYP-D3(BJ) against ωB97M-V": {"on_each_member's_sign": {"agree": 8, "disagree": 0}, "on_each_pair's_order": {"agree": 27, "disagree": 0, "too_close_to_tell": 1}, "mean_difference": 0.015, "mean_absolute_difference_as_percent_of_the_mean_size": 0.2, "mean_absolute_difference_in_changes_between_members_as_percent_of_their_mean_size": 1.9}, "CCSD(T) against ωB97M-V": {"on_each_member's_sign": {"agree": 8, "disagree": 0}, "on_each_pair's_order": {"agree": 26, "disagree": 0, "too_close_to_tell": 2}, "mean_difference": 0.107, "mean_absolute_difference_as_percent_of_the_mean_size": 1.0, "mean_absolute_difference_in_changes_between_members_as_percent_of_their_mean_size": 4.2}}}, {"quantity": "the threshold at 0 K of dissociative attachment, with the electron on what remains, in eV", "methods_and_checks": ["A threshold is the least energy that an electron has to bring for the parts at rest, with no barrier or resonance calculated, and a negative one means that the step gives out energy. Single points in PySCF, in a triple-zeta basis with diffuse functions (quadruple zeta for CCSD(T)), on ωB97X-D3(BJ) structures, with a shared spin–orbit shift and, unless the value is vertical, zero-point energy. A member may never have been made. Each ion has the lowest form that any start reached. Other isomers weren't searched for, and may lie lower. Thresholds of attachment aren't checked against measurements."], "members": [{"member": "e⁻ + GeHMe3 → GeHMe2⁻ + CH3 (X = Me)", "ωB97M-V": 2.12, "PBE0-D3(BJ)": 2.14, "r²SCAN-D4": 1.94, "B2GP-PLYP-D3(BJ)": 2.16, "CCSD(T)": 2.15}, {"member": "e⁻ + GeHEt3 → GeHEt2⁻ + C2H5 (X = Et)", "ωB97M-V": 1.87, "PBE0-D3(BJ)": 1.87, "r²SCAN-D4": 1.66, "B2GP-PLYP-D3(BJ)": 1.94, "CCSD(T)": 1.92}, {"member": "e⁻ + GeHF3 → GeHF2⁻ + F (X = F)", "ωB97M-V": 2.74, "PBE0-D3(BJ)": 2.74, "r²SCAN-D4": 2.86, "B2GP-PLYP-D3(BJ)": 2.89, "CCSD(T)": 2.96}, {"member": "e⁻ + GeHBr3 → GeHBr2⁻ + Br (X = Br)", "ωB97M-V": 0.04, "PBE0-D3(BJ)": 0.22, "r²SCAN-D4": 0.23, "B2GP-PLYP-D3(BJ)": 0.21, "CCSD(T)": 0.14}, {"member": "e⁻ + GeHI3 → GeHI2⁻ + I (X = I)", "ωB97M-V": -0.84, "PBE0-D3(BJ)": -0.61, "r²SCAN-D4": -0.67, "B2GP-PLYP-D3(BJ)": -0.59, "CCSD(T)": -0.75}, {"member": "e⁻ + GeH(NH2)3 → GeH(NH2)2⁻ + NH2 (X = NH2, amido)", "ωB97M-V": 2.25, "PBE0-D3(BJ)": 2.26, "r²SCAN-D4": 2.13, "B2GP-PLYP-D3(BJ)": 2.34, "CCSD(T)": 2.33}, {"member": "e⁻ + GeH(OH)3 → GeH(OH)2⁻ + OH (X = OH, hydroxo)", "ωB97M-V": 2.51, "PBE0-D3(BJ)": 2.52, "r²SCAN-D4": 2.5, "B2GP-PLYP-D3(BJ)": 2.64, "CCSD(T)": 2.67}, {"member": "e⁻ + GeH(OMe)3 → GeH(OMe)2⁻ + OCH3 (X = OMe, methoxo)", "ωB97M-V": 1.67, "PBE0-D3(BJ)": 1.62, "r²SCAN-D4": 1.57, "B2GP-PLYP-D3(BJ)": 1.89, "CCSD(T)": 1.93}], "agreement": {"margin": 0.05, "all methods": {"on_each_member's_sign": {"agree": 7, "disagree": 0, "too_close_to_tell": 1}, "on_each_pair's_order": {"agree": 27, "disagree": 0, "too_close_to_tell": 1}}, "PBE0-D3(BJ) against ωB97M-V": {"on_each_member's_sign": {"agree": 7, "disagree": 0, "too_close_to_tell": 1}, "on_each_pair's_order": {"agree": 28, "disagree": 0}, "mean_difference": 0.05, "mean_absolute_difference_as_percent_of_the_mean_size": 3.6, "mean_absolute_difference_in_changes_between_members_as_percent_of_their_mean_size": 7.4}, "r²SCAN-D4 against ωB97M-V": {"on_each_member's_sign": {"agree": 7, "disagree": 0, "too_close_to_tell": 1}, "on_each_pair's_order": {"agree": 28, "disagree": 0}, "mean_difference": -0.0175, "mean_absolute_difference_as_percent_of_the_mean_size": 7.8, "mean_absolute_difference_in_changes_between_members_as_percent_of_their_mean_size": 13.6}, "B2GP-PLYP-D3(BJ) against ωB97M-V": {"on_each_member's_sign": {"agree": 7, "disagree": 0, "too_close_to_tell": 1}, "on_each_pair's_order": {"agree": 27, "disagree": 0, "too_close_to_tell": 1}, "mean_difference": 0.14, "mean_absolute_difference_as_percent_of_the_mean_size": 8.0, "mean_absolute_difference_in_changes_between_members_as_percent_of_their_mean_size": 6.3}, "CCSD(T) against ωB97M-V": {"on_each_member's_sign": {"agree": 7, "disagree": 0, "too_close_to_tell": 1}, "on_each_pair's_order": {"agree": 27, "disagree": 0, "too_close_to_tell": 1}, "mean_difference": 0.124, "mean_absolute_difference_as_percent_of_the_mean_size": 7.1, "mean_absolute_difference_in_changes_between_members_as_percent_of_their_mean_size": 6.9}}}]}